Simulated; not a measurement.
{"material": "amorphous SiO₂/largely crystalline HfO₂ with an oxide layer of 75% Al and 25% Hg", "family": "dipole layers between amorphous silica and largely crystalline hafnia", "design": {"dopant": "Al", "codopant": "Hg", "share": 25}, "added_cations_1e14_per_cm2": {"Al": 5.44, "Hg": 1.81}, "method": "Learned potentials made this structure. NEP89 quenched the two films, and PET-MAD relaxed them, and then, with every mass set to 25 u, melted the middle of the stack at 5000 K, held it at 3200 K for 4.5 ps, cooled it to 1400 K in 9 ps and then to 100 K, and relaxed it. r²SCAN at 500 eV (PAW, Γ point, dipole correction) then relaxed it for up to 12 steps, towards 0.12 eV/Å. Atoms tagged 0 stayed where the potentials put them, and those tagged 2 moved as one body. The undoped stacks' and crystalline oxides' values were calculated beforehand in the DFT code, with the same PAW files. A threshold shift is the vacuum step of a blank, which is the same stack with a layer of HfO₂, less this stack's.", "check_against_measurements": "This method missed its check: for six elements, differences between mean shifts were 0.32 V off, where 0.25 was allowed and predicting no change gives 0.44. That supports a large change's direction, and not its size. The other quantities are unchecked. Measured with Al alone, in other stacks: +40 mV for each 10¹⁴/cm² (Suarez-Segovia et al., IEEE Electron Device Letters), and +0.12 V for 0.56 nm of its oxide (Zheng et al., IEEE Transactions on Electron Devices, 2022). No measured shift was compared for Hg.", "limits": "There is no silicon channel, gate metal or fixed charge, and the layer was put at the interface by hand. The potentials have no explicit long-range electrostatics. PET-MAD's energies favour large dipoles more than r²SCAN's do, so it probably exaggerates differences between layers. The slab's free faces can set its gap. The melt's height is fixed by an assumed volume for each oxide, which the added thickness mostly repeats.", "note": "This is one small glass. Its step scatters from glass to glass by 0.6 to 1.2 V, depending on the layer, so only the mean of many is a prediction. A state's shares are as the DFT code divides it among the atoms, and another division would give other shares.", "zero_of_the_shifts": "The blank only adds HfO₂ to HfO₂, which should shift nothing, yet its vacuum step lies 0.26 ± 0.05 V from that of the stack with no layer, for an unknown cause. So the zero of these shifts is unsure by about that much, and those from the blank were mostly more negative than the measured ones.", "threshold_shift_of_all_cells_V": {"mean": -0.363, "standard_error": 0.088, "cells": 101, "mean_from_the_stack_with_no_layer": -0.082}, "r2SCAN": {"vacuum_step_hafnia_less_silica_eV": -0.584, "slab_gap_eV": 1.518, "highest_filled_state_shares": {"O": 0.95, "Si": 0.0, "Hf": 0.05, "Hg": 0.0, "Al": 0.0}, "lowest_empty_state_shares": {"O": 0.45, "Si": 0.03, "Hf": 0.02, "Hg": 0.51, "Al": 0.0}, "threshold_shift_V": -1.091, "largest_force_left_eV_per_angstrom": 2.7, "dopants": {"Al": {"effective_coordination_number": 4.34, "oxygen_bond_angstrom": 1.808, "share_of_its_oxygens_on_Si": 0.43, "share_of_its_oxygens_on_Hf": 0.57}, "Hg": {"effective_coordination_number": 3.14, "oxygen_bond_angstrom": 2.154, "share_of_its_oxygens_on_Si": 0.43, "share_of_its_oxygens_on_Hf": 0.86}}, "Si_O_Si_bridges": 42, "oxygens_on_one_Si": 12, "O_O_bonds": 0}, "structure_from_the_learned_potentials": {"cell_angstrom": [10.5, 10.5, 28.0], "elements": "O O O Si O O O Si Si Si O O O O Si O O O O O O O O O O Si Si O O O Si Si O Si O O Si O O O Si Si Si O Si O O Si O O O O O O O O Si O Si O O Si Si O Si O Si Si O Si O O O Hf O O Hf O O Hf O O O Hf O O Hf Hf Hf O O Hf Hf O O O Hf Hf O O O O O O O Hf O Hf Hf Hf O O O O O O O Hf O O Hf O O Hf O Hf O O O Hf Hf O Hf O O O O O O O O Hf Hf O O O O Hg Al Al O O O Al O Al O Hg O O Al Al O", "tags": "1001110110101101100000101001101011100010000010100111001000101100001101112212211111121222211122112122221221111212122211112211211111112121122221211111111111111111111", "positions_angstrom": [[6.415, 5.249, 14.363], [8.244, 7.063, 5.085], [1.873, 1.411, 6.904], [3.749, 2.488, 13.47], [3.776, 3.38, 14.805], [2.515, 6.368, 10.067], [1.326, 9.439, 7.173], [6.785, 5.619, 10.849], [9.874, 2.596, 9.576], [7.905, 9.722, 8.38], [6.786, 1.403, 11.623], [9.821, 8.393, 6.363], [7.322, 6.583, 12.03], [3.967, 0.927, 13.879], [4.308, 3.884, 6.293], [1.902, 0.712, 11.4], [5.73, 3.005, 9.863], [9.495, 9.501, 8.71], [7.973, 9.884, 5.169], [5.726, 4.216, 5.57], [7.394, 2.097, 5.437], [3.8, 10.243, 7.398], [1.439, 9.995, 14.354], [7.485, 3.846, 7.486], [7.489, 5.845, 9.389], [7.238, 3.66, 5.873], [0.405, 1.994, 6.653], [0.654, 2.8, 10.552], [7.118, 4.16, 11.537], [1.698, 5.361, 7.64], [3.657, 5.604, 10.949], [2.68, 9.256, 8.021], [3.425, 4.068, 10.394], [2.583, 9.788, 11.165], [8.93, 1.478, 10.246], [7.784, 0.582, 7.499], [1.443, 4.853, 6.109], [3.001, 4.612, 5.599], [4.98, 2.96, 12.504], [8.394, 4.509, 5.095], [8.338, 4.94, 8.344], [3.43, 1.327, 7.294], [1.965, 6.646, 8.579], [0.536, 7.417, 8.636], [7.495, 6.295, 13.647], [4.382, 4.26, 7.897], [9.278, 4.091, 9.367], [0.031, 8.687, 7.766], [7.431, 8.528, 7.342], [2.414, 9.551, 9.575], [4.13, 9.754, 11.595], [8.797, 5.422, 14.074], [0.649, 3.451, 6.016], [0.347, 5.81, 5.306], [7.219, 9.984, 9.803], [4.195, 2.248, 6.206], [9.213, 5.822, 5.621], [9.158, 5.789, 7.248], [6.161, 2.856, 11.417], [9.852, 1.128, 5.773], [3.511, 5.997, 12.492], [1.219, 2.06, 11.901], [8.248, 0.815, 5.946], [3.086, 7.684, 7.96], [8.273, 8.459, 5.926], [10.147, 2.132, 8.049], [0.944, 8.721, 13.482], [4.298, 3.348, 9.241], [3.798, 1.894, 8.766], [7.917, 0.426, 10.985], [1.641, 8.729, 12.0], [5.213, 5.903, 10.546], [9.155, 1.206, 20.639], [5.231, 10.043, 21.34], [6.1, 3.309, 15.894], [3.957, 2.9, 22.538], [5.43, 6.363, 21.028], [1.556, 4.91, 17.308], [9.445, 8.115, 20.142], [3.082, 4.998, 18.542], [3.143, 0.989, 16.65], [2.437, 10.166, 19.088], [5.25, 9.64, 19.266], [2.85, 7.926, 22.284], [4.386, 4.551, 17.06], [1.063, 4.576, 20.845], [5.324, 2.83, 20.997], [7.784, 1.163, 22.176], [0.393, 6.572, 20.828], [2.376, 2.863, 12.696], [10.138, 3.46, 15.688], [7.773, 2.143, 18.999], [2.61, 4.579, 22.147], [3.411, 9.88, 22.733], [9.836, 5.689, 19.146], [7.187, 6.998, 19.97], [10.492, 2.774, 21.104], [4.651, 2.453, 17.109], [6.03, 8.311, 21.829], [6.879, 6.151, 22.525], [3.817, 4.483, 20.502], [6.345, 4.549, 20.621], [6.459, 10.262, 13.817], [8.744, 9.684, 22.138], [1.156, 8.521, 21.375], [3.002, 9.752, 15.635], [9.304, 5.647, 16.653], [5.518, 7.011, 16.812], [10.315, 4.216, 17.794], [8.006, 7.785, 21.699], [8.024, 2.304, 14.661], [9.153, 2.833, 22.657], [10.462, 10.458, 18.714], [1.48, 2.909, 22.71], [1.581, 6.334, 22.589], [1.134, 0.917, 21.169], [5.918, 0.731, 16.499], [8.411, 6.878, 18.229], [5.825, 2.586, 18.776], [8.41, 3.202, 17.508], [10.242, 10.013, 20.576], [3.884, 7.953, 20.626], [7.805, 0.261, 18.184], [7.979, 4.222, 15.646], [6.168, 0.22, 22.915], [9.969, 1.724, 14.82], [7.026, 8.355, 17.375], [4.036, 8.723, 14.105], [9.888, 8.472, 13.689], [3.256, 8.455, 18.644], [1.698, 1.2, 18.147], [9.684, 8.107, 17.274], [7.917, 4.477, 22.023], [2.041, 6.727, 19.34], [6.448, 1.102, 20.611], [2.107, 8.591, 16.889], [1.698, 7.359, 14.177], [6.678, 2.916, 22.506], [9.309, 6.209, 22.035], [3.834, 1.104, 20.662], [4.036, 6.191, 22.547], [9.366, 9.973, 17.121], [2.71, 1.299, 22.308], [0.38, 2.629, 18.986], [8.503, 10.012, 12.126], [4.533, 6.649, 18.493], [3.027, 2.819, 18.401], [0.27, 6.554, 15.496], [6.09, 9.856, 17.738], [4.945, 4.603, 15.279], [8.665, 3.598, 20.308], [4.592, 8.911, 16.932], [4.296, 6.327, 15.254], [8.217, 9.24, 13.696], [7.001, 5.737, 17.137], [6.964, 0.911, 15.067], [8.588, 10.425, 15.197], [0.051, 5.583, 11.85], [0.322, 0.862, 16.484], [0.028, 1.856, 12.958], [3.456, 7.046, 13.882], [4.829, 10.033, 13.171], [7.371, 7.769, 14.281]]}, "structure_after_r2SCAN": {"cell_angstrom": [10.5, 10.5, 28.0], "elements": "O O O Si O O O Si Si Si O O O O Si O O O O O O O O O O Si Si O O O Si Si O Si O O Si O O O Si Si Si O Si O O Si O O O O O O O O Si O Si O O Si Si O Si O Si Si O Si O O O Hf O O Hf O O Hf O O O Hf O O Hf Hf Hf O O Hf Hf O O O Hf Hf O O O O O O O Hf O Hf Hf Hf O O O O O O O Hf O O Hf O O Hf O Hf O O O Hf Hf O Hf O O O O O O O O Hf Hf O O O O Hg Al Al O O O Al O Al O Hg O O Al Al O", "tags": "1001110110101101100000101001101011100010000010100111001000101100001101112212211111121222211122112122221221111212122211112211211111112121122221211111111111111111111", "positions_angstrom": [[6.408, 5.311, 14.295], [8.244, 7.063, 5.085], [1.873, 1.411, 6.904], [3.764, 2.522, 13.432], [3.715, 3.445, 14.733], [2.474, 6.348, 10.069], [1.326, 9.439, 7.173], [6.728, 5.674, 10.779], [9.896, 2.636, 9.542], [7.905, 9.722, 8.38], [6.849, 1.48, 11.592], [9.821, 8.393, 6.363], [7.207, 6.685, 11.944], [3.942, 0.966, 13.855], [4.308, 3.884, 6.293], [1.655, 0.661, 11.412], [5.748, 3.048, 9.846], [9.495, 9.501, 8.71], [7.973, 9.884, 5.169], [5.726, 4.216, 5.57], [7.394, 2.097, 5.437], [3.8, 10.243, 7.398], [1.352, 10.052, 14.269], [7.485, 3.846, 7.486], [7.469, 5.872, 9.35], [7.238, 3.66, 5.873], [0.405, 1.994, 6.653], [0.715, 2.91, 10.468], [7.123, 4.233, 11.516], [1.698, 5.361, 7.64], [3.623, 5.595, 10.925], [2.68, 9.256, 8.021], [3.421, 4.052, 10.386], [2.472, 9.794, 11.148], [9.01, 1.519, 10.275], [7.784, 0.582, 7.499], [1.443, 4.853, 6.109], [3.001, 4.612, 5.599], [5.01, 2.988, 12.491], [8.394, 4.509, 5.095], [8.338, 4.94, 8.344], [3.43, 1.327, 7.294], [1.965, 6.646, 8.579], [0.536, 7.417, 8.636], [7.377, 6.413, 13.552], [4.382, 4.26, 7.897], [9.265, 4.119, 9.396], [0.031, 8.687, 7.766], [7.431, 8.528, 7.342], [2.352, 9.582, 9.559], [4.023, 9.88, 11.552], [8.787, 5.593, 13.866], [0.649, 3.451, 6.016], [0.347, 5.81, 5.306], [7.255, 10.016, 9.824], [4.195, 2.248, 6.206], [9.213, 5.822, 5.621], [9.158, 5.789, 7.248], [6.178, 2.903, 11.393], [9.852, 1.128, 5.773], [3.5, 5.998, 12.463], [1.249, 2.13, 11.787], [8.248, 0.815, 5.946], [3.086, 7.684, 7.96], [8.273, 8.459, 5.926], [10.147, 2.132, 8.049], [0.869, 8.704, 13.47], [4.299, 3.348, 9.229], [3.798, 1.894, 8.766], [7.963, 0.478, 10.972], [1.577, 8.708, 11.977], [5.164, 5.907, 10.475], [9.04, 1.308, 20.569], [5.116, 10.144, 21.27], [6.013, 3.388, 15.844], [3.843, 3.002, 22.468], [5.316, 6.465, 20.957], [1.425, 4.977, 17.25], [9.324, 8.228, 20.055], [2.984, 5.098, 18.5], [3.006, 1.074, 16.562], [2.305, 10.249, 18.99], [5.11, 9.723, 19.163], [2.736, 8.027, 22.214], [4.26, 4.629, 16.986], [0.948, 4.678, 20.774], [5.21, 2.931, 20.927], [7.67, 1.265, 22.105], [0.278, 6.674, 20.757], [2.422, 2.861, 12.588], [9.997, 3.488, 15.528], [7.655, 2.221, 18.979], [2.496, 4.68, 22.077], [3.297, 9.982, 22.662], [9.725, 5.806, 19.07], [7.08, 7.085, 19.882], [10.378, 2.876, 21.034], [4.526, 2.54, 17.065], [5.915, 8.413, 21.759], [6.764, 6.252, 22.455], [3.702, 4.585, 20.432], [6.23, 4.65, 20.55], [6.405, 10.308, 13.722], [8.63, 9.786, 22.068], [1.042, 8.622, 21.304], [2.958, 9.844, 15.555], [9.184, 5.697, 16.568], [5.411, 7.105, 16.744], [10.167, 4.325, 17.794], [7.891, 7.886, 21.629], [7.926, 2.357, 14.565], [9.039, 2.934, 22.587], [10.329, 10.566, 18.636], [1.365, 3.01, 22.639], [1.466, 6.436, 22.518], [1.02, 1.019, 21.099], [5.797, 0.806, 16.403], [8.278, 6.957, 18.152], [5.728, 2.681, 18.691], [8.316, 3.242, 17.432], [10.127, 10.115, 20.506], [3.77, 8.055, 20.556], [7.662, 0.351, 18.121], [7.858, 4.273, 15.697], [6.054, 0.322, 22.845], [9.861, 1.719, 14.771], [6.94, 8.449, 17.29], [3.977, 8.773, 14.017], [9.815, 8.494, 13.688], [3.207, 8.573, 18.619], [1.578, 1.299, 18.08], [9.601, 8.191, 17.227], [7.802, 4.578, 21.952], [1.936, 6.823, 19.238], [6.333, 1.203, 20.541], [2.031, 8.636, 16.782], [1.658, 7.391, 14.143], [6.564, 3.017, 22.435], [9.194, 6.311, 21.965], [3.72, 1.205, 20.591], [3.921, 6.293, 22.476], [9.218, 10.048, 17.102], [2.595, 1.401, 22.238], [0.266, 2.723, 18.906], [8.583, 10.141, 12.154], [4.424, 6.736, 18.414], [2.909, 2.912, 18.324], [0.688, 6.736, 16.019], [5.988, 9.947, 17.658], [4.87, 4.676, 15.238], [8.559, 3.703, 20.21], [4.499, 9.007, 16.833], [4.264, 6.39, 15.159], [8.191, 9.305, 13.671], [6.862, 5.81, 17.078], [6.852, 0.966, 14.989], [8.481, 10.492, 15.151], [-0.814, 4.331, 12.738], [0.17, 0.942, 16.413], [-0.026, 2.239, 12.849], [3.376, 7.1, 13.812], [4.773, 10.071, 13.11], [7.297, 7.846, 14.232]]}, "run_times": ["melt and quench of 2 cells with the learned potential PET-MAD, 64 runs (163 atoms): 2,232 to 5,127 s each on 4 vCPUs (AMD EPYC, Intel Xeon).", "r²SCAN relaxation, 123 runs (163 atoms): 96 to 1,731 s each on 16 vCPUs (AMD EPYC, Intel Xeon).", "HSE06 single point, 3 runs (163 atoms): 412 to 767 s each on 16 vCPUs (AMD EPYC, Intel Xeon)."]}